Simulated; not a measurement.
{"material": "amorphous HfMgO₃ on Ge₇Sn", "family": "amorphous insulators on silicon, germanium and other cubic channels", "design": {"channel": "Ge7Sn", "host": "Mg", "guest": "Hf", "share": 0.5, "nitrogen": 0}, "what": "one periodic stack of amorphous HfMgO₃ and Ge₇Sn(001), with two interfaces", "formula": "Hf28Mg28Sn12Ge76O100", "method": "A stack is periodic, with two abrupt interfaces on Ge₇Sn(001), and has no native oxide, interlayer, hydrogen or fixed charge. The insulator has just enough extra anions to take the electrons of the faces' cut bonds. The channel is an unstrained, ordered cell of eight atoms, and not a random alloy. The insulator was melted and quenched between the faces by the learned potential PET-MAD, with every mass set to 25 u, under restraints that keep the channel whole, its back bonds free of anions, the anions apart and the film unpolarised. Then r²SCAN relaxed it for up to about eight steps at one k-point, with the channel's inner planes held, and lined up the two sides by the potentials at their atoms. The insulator's edges are medians over 6 cells of the glass alone, which PET-MAD quenched and r²SCAN relaxed. They are from PBE0 with 1/ε∞ of exact exchange, in one snapshot of PET-MAD's zero-point and 300 K vibrations. The channel's edges are HSE06's at r²SCAN's lattice, with the valence edge raised as spin–orbit coupling raises r²SCAN's. The code is our DFT code, but for the channel's lattice and spin–orbit shift and the glass's ε∞, which are VASP's.", "check_against_measurements": {"summary": "This method failed its check, against internal photoemission from one group on 12 channels and photoemission from seven groups on silicon. Between channels, a change in the insulator's conduction edge over the channel's valence edge was 0.68 eV off (root mean square), where 0.5 was allowed and predicting no change gives 0.70. A change of insulator was 0.69 eV off for electrons, against 0.64, and 0.87 for holes, against 0.92. Without silica, both were about twice as far off as predicting no change. Against internal photoemission, the conduction edges of insulators other than silica lay 0.5 eV too low on silicon, on average, and 0.5 eV too high on germanium. Barriers for holes were 0.7 eV too high on average, and Al₂O₃'s and HfO₂'s on silicon 0.9 to 2.3 eV too high. Nine of the alloy channels weren't compared, SiGe among them. The channel's gap, which the barrier for electrons subtracts, is unchecked, as are the density, the permittivity and the bonds.", "properties": {}}, "caveats": ["The potential feels no long-range field, and it sets where the ions near the interface end up, and so the interface's dipole. Melting eight pairs again in r²SCAN moved their mean barriers by up to 0.7 eV, and the standard errors leave that out.", "A stack has a gap if r²SCAN gives it over 0.3 eV at its one k-point. The others are averaged in, and the mean is unsound if they are the majority.", "By our own rule, a cell is partly crystallised if its cations' strongest Bragg peak is over half a perfect crystal's. Glassy ones have 0.15 to 0.4 of it, and some lie between.", "The hybrid's gaps of these glasses can miss those of real films by about 2 eV either way. Silica's is 9.9 eV against a measured 8.9 (Afanas'ev and Stesmans, 2000)."], "caution": "Some of these results are doubtful; see the notes after them.", "this_stack": {"electron_barrier_ev": 3.225, "hole_barrier_ev": 2.923, "r2scan_gap_at_one_k_point_ev": 0.498}, "mean_of_all_stacks": {"electron_barrier_ev": 3.295, "hole_barrier_ev": 2.852, "percent_with_a_gap": 80.0}, "partly_crystallised": false, "strongest_bragg_peak_of_the_cations": 0.24, "mean_atom_of_the_channel_faces": {"bonds_to_insulator_anions": 2.0, "bonds_to_insulator_cations": 0.188, "bonds_along_the_face": 0.0, "share_with_under_four_bonds": 0.0}, "largest_force_left_ev_angstrom": 0.118, "quench_ps": 13.8, "structure_from_learned_potential": {"lattice_angstrom": [[11.592, 0.0, 0.0], [0.0, 11.592, 0.0], [0.0, 0.0, 31.405]], "sites_fractional": [["Ge", 0.0549, 0.032, 0.4683], ["Ge", 0.2583, 0.2425, 0.4593], ["Ge", 0.0279, 0.5108, 0.4792], ["Ge", 0.2105, 0.7439, 0.4663], ["Ge", 0.5212, 0.015, 0.4621], ["Ge", 0.7175, 0.2468, 0.4687], ["Ge", 0.5237, 0.5579, 0.4762], ["Ge", 0.731, 0.7393, 0.4545], ["Ge", 0.1312, 0.3847, 0.4225], ["Sn", 0.3807, 0.1178, 0.4098], ["Ge", 0.1195, 0.8803, 0.416], ["Sn", 0.3721, 0.637, 0.4211], ["Ge", 0.6147, 0.3942, 0.4237], ["Sn", 0.8814, 0.1316, 0.4255], ["Ge", 0.6313, 0.8864, 0.413], ["Sn", 0.8793, 0.6001, 0.421], ["Ge", 0.0054, 0.26, 0.3736], ["Ge", 0.2433, 0.9893, 0.3671], ["Ge", 0.9967, 0.7493, 0.3719], ["Ge", 0.2503, 0.5, 0.3717], ["Ge", 0.5089, 0.2632, 0.3705], ["Ge", 0.7585, 0.006, 0.3702], ["Ge", 0.5037, 0.7599, 0.3702], ["Ge", 0.7436, 0.4894, 0.3702], ["Ge", 0.125, 0.125, 0.3245], ["Ge", 0.375, 0.375, 0.3245], ["Ge", 0.125, 0.625, 0.3245], ["Ge", 0.375, 0.875, 0.3245], ["Ge", 0.625, 0.125, 0.3245], ["Ge", 0.875, 0.375, 0.3245], ["Ge", 0.625, 0.625, 0.3245], ["Ge", 0.875, 0.875, 0.3245], ["Ge", 0.0041, 0.9959, 0.2799], ["Ge", 0.2459, 0.2541, 0.2799], ["Ge", 0.0041, 0.4959, 0.2799], ["Ge", 0.2459, 0.7541, 0.2799], ["Ge", 0.5041, 0.9959, 0.2799], ["Ge", 0.7459, 0.2541, 0.2799], ["Ge", 0.5041, 0.4959, 0.2799], ["Ge", 0.7459, 0.7541, 0.2799], ["Ge", 0.125, 0.375, 0.2322], ["Sn", 0.375, 0.125, 0.2322], ["Ge", 0.125, 0.875, 0.2322], ["Sn", 0.375, 0.625, 0.2322], ["Ge", 0.625, 0.375, 0.2322], ["Sn", 0.875, 0.125, 0.2322], ["Ge", 0.625, 0.875, 0.2322], ["Sn", 0.875, 0.625, 0.2322], ["Ge", 0.0041, 0.2541, 0.1846], ["Ge", 0.2459, 0.9959, 0.1846], ["Ge", 0.0041, 0.7541, 0.1846], ["Ge", 0.2459, 0.4959, 0.1846], ["Ge", 0.5041, 0.2541, 0.1846], ["Ge", 0.7459, 0.9959, 0.1846], ["Ge", 0.5041, 0.7541, 0.1846], ["Ge", 0.7459, 0.4959, 0.1846], ["Ge", 0.125, 0.125, 0.1399], ["Ge", 0.375, 0.375, 0.1399], ["Ge", 0.125, 0.625, 0.1399], ["Ge", 0.375, 0.875, 0.1399], ["Ge", 0.625, 0.125, 0.1399], ["Ge", 0.875, 0.375, 0.1399], ["Ge", 0.625, 0.625, 0.1399], ["Ge", 0.875, 0.875, 0.1399], ["Ge", 0.9992, 0.0019, 0.0914], ["Ge", 0.2421, 0.2571, 0.0942], ["Ge", 0.988, 0.5094, 0.0972], ["Ge", 0.245, 0.7593, 0.099], ["Ge", 0.493, 0.0087, 0.0931], ["Ge", 0.7562, 0.2434, 0.0924], ["Ge", 0.5127, 0.489, 0.0959], ["Ge", 0.7366, 0.7653, 0.0927], ["Ge", 0.1073, 0.3824, 0.0553], ["Sn", 0.3723, 0.1432, 0.0403], ["Ge", 0.1371, 0.8825, 0.0502], ["Sn", 0.3757, 0.6247, 0.0568], ["Ge", 0.6396, 0.3745, 0.0481], ["Sn", 0.8683, 0.1139, 0.0342], ["Ge", 0.6102, 0.8883, 0.0446], ["Sn", 0.8643, 0.6369, 0.0446], ["Ge", 0.9943, 0.2841, 0.9998], ["Ge", 0.2746, 0.9739, 0.9965], ["Ge", 0.0344, 0.7424, 0.0073], ["Ge", 0.2134, 0.5262, 0.0155], ["Ge", 0.523, 0.2679, 0.9961], ["Ge", 0.6887, 0.0194, 0.9844], ["Ge", 0.4832, 0.7546, 0.0045], ["Ge", 0.7668, 0.48, 0.9958], ["O", 0.2421, 0.9895, 0.9412], ["Mg", 0.6111, 0.7748, 0.9129], ["O", 0.229, 0.6882, 0.821], ["Hf", 0.633, 0.6994, 0.8032], ["Mg", 0.5329, 0.4674, 0.8337], ["O", 0.7887, 0.5498, 0.5461], ["O", 0.2123, 0.5721, 0.5717], ["Hf", 0.3798, 0.6595, 0.8597], ["Hf", 0.8796, 0.8936, 0.5338], ["O", 0.8446, 0.8083, 0.4827], ["O", 0.3819, 0.0568, 0.6744], ["Hf", 0.8755, 0.5971, 0.7734], ["Mg", 0.9592, 0.0762, 0.8401], ["O", 0.8922, 0.5414, 0.6242], ["Hf", 0.2774, 0.4041, 0.9184], ["O", 0.0331, 0.9588, 0.516], ["O", 0.9706, 0.7703, 0.5777], ["O", 0.7305, 0.1666, 0.8849], ["O", 0.4616, 0.5099, 0.5238], ["O", 0.3859, 0.651, 0.6427], ["O", 0.1045, 0.6436, 0.4912], ["O", 0.4548, 0.7777, 0.8142], ["Hf", 0.9428, 0.1665, 0.6301], ["Hf", 0.7769, 0.7998, 0.704], ["O", 0.525, 0.2116, 0.5738], ["O", 0.7393, 0.371, 0.7074], ["O", 0.6033, 0.6002, 0.8717], ["Hf", 0.0011, 0.8506, 0.6397], ["Mg", 0.2584, 0.1593, 0.5431], ["Hf", 0.5327, 0.9565, 0.6962], ["O", 0.7659, 0.7478, 0.7658], ["Mg", 0.4501, 0.4126, 0.6587], ["O", 0.6967, 0.947, 0.7283], ["O", 0.648, 0.8455, 0.8524], ["O", 0.2174, 0.8522, 0.7615], ["Hf", 0.3729, 0.7219, 0.7597], ["O", 0.1362, 0.4422, 0.6478], ["O", 0.7746, 0.7319, 0.9176], ["O", 0.1032, 0.0263, 0.8125], ["Mg", 0.4256, 0.3404, 0.5535], ["O", 0.3076, 0.0427, 0.5837], ["O", 0.472, 0.3193, 0.7644], ["O", 0.4487, 0.7895, 0.8954], ["O", 0.9997, 0.8283, 0.9628], ["O", 0.9569, 0.6171, 0.9063], ["Mg", 0.6863, 0.2177, 0.6529], ["O", 0.26, 0.1437, 0.7411], ["O", 0.7521, 0.2283, 0.7785], ["Hf", 0.1591, 0.2053, 0.7919], ["O", 0.0507, 0.7963, 0.8618], ["Hf", 0.4172, 0.2066, 0.7142], ["O", 0.6474, 0.5285, 0.7895], ["O", 0.0113, 0.0093, 0.6153], ["O", 0.8518, 0.1867, 0.6824], ["Hf", 0.6907, 0.0684, 0.7743], ["Mg", 0.4836, 0.9169, 0.8515], ["O", 0.8889, 0.3927, 0.979], ["Hf", 0.8791, 0.2974, 0.7355], ["Mg", 0.5749, 0.8297, 0.5367], ["O", 0.7333, 0.8125, 0.5621], ["Mg", 0.4633, 0.0871, 0.6116], ["O", 0.0258, 0.2342, 0.8335], ["O", 0.6083, 0.1512, 0.9718], ["O", 0.5221, 0.0836, 0.7431], ["Mg", 0.536, 0.669, 0.6745], ["Hf", 0.7256, 0.0014, 0.8709], ["O", 0.0704, 0.2881, 0.9526], ["O", 0.8939, 0.9677, 0.8877], ["O", 0.2461, 0.6802, 0.9026], ["O", 0.1253, 0.6287, 0.9876], ["O", 0.0074, 0.4507, 0.5311], ["O", 0.4656, 0.9285, 0.502], ["Mg", 0.147, 0.563, 0.7742], ["Mg", 0.7424, 0.2929, 0.8426], ["O", 0.7826, 0.1443, 0.6022], ["O", 0.1614, 0.9149, 0.676], ["Hf", 0.7826, 0.5736, 0.8874], ["O", 0.7086, 0.5027, 0.9447], ["O", 0.4102, 0.5581, 0.8036], ["Hf", 0.1272, 0.4172, 0.586], ["O", 0.8765, 0.4242, 0.7812], ["Mg", 0.3457, 0.4425, 0.7568], ["Mg", 0.4779, 0.2062, 0.8163], ["Mg", 0.9772, 0.4024, 0.9213], ["O", 0.5823, 0.9822, 0.5738], ["O", 0.607, 0.0457, 0.6517], ["O", 0.3676, 0.8482, 0.9831], ["Hf", 0.7359, 0.4981, 0.6633], ["Hf", 0.141, 0.3187, 0.6977], ["Mg", 0.2667, 0.9809, 0.7191], ["O", 0.189, 0.3781, 0.7718], ["O", 0.8268, 0.8193, 0.638], ["O", 0.5454, 0.6763, 0.9629], ["Hf", 0.2583, 0.7591, 0.6577], ["O", 0.8552, 0.4113, 0.8745], ["O", 0.3192, 0.353, 0.6979], ["O", 0.3059, 0.1811, 0.8316], ["Mg", 0.1312, 0.7212, 0.5552], ["O", 0.5112, 0.3462, 0.9482], ["Hf", 0.1711, 0.8732, 0.8234], ["Mg", 0.078, 0.7992, 0.7259], ["Mg", 0.3055, 0.8326, 0.9226], ["Mg", 0.3401, 0.8875, 0.554], ["O", 0.7327, 0.3713, 0.6175], ["Hf", 0.8044, 0.67, 0.5904], ["O", 0.6106, 0.1353, 0.4862], ["O", 0.0327, 0.5496, 0.8202], ["O", 0.6776, 0.9467, 0.9351], ["O", 0.0386, 0.2197, 0.743], ["O", 0.0219, 0.6586, 0.7503], ["O", 0.6704, 0.6285, 0.6267], ["Mg", 0.5759, 0.2177, 0.9068], ["O", 0.9385, 0.8646, 0.7022], ["O", 0.2948, 0.929, 0.8601], ["Mg", 0.6786, 0.9062, 0.6176], ["O", 0.1637, 0.1354, 0.4876], ["O", 0.6167, 0.8181, 0.6693], ["O", 0.3512, 0.2612, 0.5026], ["O", 0.9742, 0.3095, 0.5936], ["O", 0.3784, 0.8366, 0.7035], ["Mg", 0.9803, 0.3939, 0.8297], ["O", 0.2386, 0.3037, 0.5732], ["O", 0.5267, 0.2638, 0.6714], ["O", 0.8196, 0.6157, 0.7047], ["O", 0.2945, 0.4571, 0.9761], ["O", 0.4704, 0.0775, 0.8923], ["Hf", 0.6654, 0.1238, 0.5546], ["O", 0.2776, 0.599, 0.7339], ["O", 0.0929, 0.7046, 0.6666], ["O", 0.6166, 0.6844, 0.4902], ["O", 0.5386, 0.709, 0.7435], ["O", 0.2173, 0.8131, 0.6016], ["Mg", 0.6095, 0.4191, 0.743], ["Hf", 0.8331, 0.3969, 0.5672], ["O", 0.7925, 0.0306, 0.5247], ["Hf", 0.1024, 0.6222, 0.8713], ["O", 0.2357, 0.8067, 0.5153], ["O", 0.5836, 0.0547, 0.8231], ["O", 0.2982, 0.2406, 0.9214], ["O", 0.4318, 0.4488, 0.6011], ["O", 0.5678, 0.5068, 0.6891], ["Hf", 0.308, 0.0981, 0.8894], ["Hf", 0.9237, 0.8086, 0.9084], ["O", 0.8101, 0.6465, 0.8314], ["O", 0.1129, 0.1901, 0.6557], ["O", 0.8148, 0.0208, 0.814], ["O", 0.4483, 0.7537, 0.5645], ["Hf", 0.3852, 0.5992, 0.579], ["O", 0.4028, 0.4982, 0.8895], ["O", 0.9901, 0.4107, 0.7054], ["Mg", 0.195, 0.0443, 0.6325], ["Mg", 0.5385, 0.5185, 0.9327], ["Mg", 0.0104, 0.5514, 0.6714], ["O", 0.5722, 0.3134, 0.8518], ["O", 0.1282, 0.4529, 0.8918], ["O", 0.7521, 0.2888, 0.5234]]}, "structure_after_r2scan": {"lattice_angstrom": [[11.592, 0.0, 0.0], [0.0, 11.592, 0.0], [0.0, 0.0, 31.405]], "sites_fractional": [["Ge", 0.0494, 0.0248, 0.4677], ["Ge", 0.2537, 0.2347, 0.4574], ["Ge", 0.0278, 0.5013, 0.4755], ["Ge", 0.2055, 0.7393, 0.4637], ["Ge", 0.5191, 0.0008, 0.4581], ["Ge", 0.7093, 0.236, 0.4648], ["Ge", 0.5232, 0.5519, 0.474], ["Ge", 0.7401, 0.7337, 0.456], ["Ge", 0.1334, 0.3802, 0.421], ["Sn", 0.3793, 0.113, 0.4093], ["Ge", 0.1154, 0.8773, 0.415], ["Sn", 0.3721, 0.6375, 0.4211], ["Ge", 0.6137, 0.3904, 0.4227], ["Sn", 0.8802, 0.1299, 0.4253], ["Ge", 0.6391, 0.8785, 0.4128], ["Sn", 0.8792, 0.5958, 0.4197], ["Ge", 0.0048, 0.2586, 0.3726], ["Ge", 0.2409, 0.987, 0.3663], ["Ge", 0.995, 0.7471, 0.3706], ["Ge", 0.2519, 0.4993, 0.3709], ["Ge", 0.5062, 0.2604, 0.3694], ["Ge", 0.7584, 0.0042, 0.3693], ["Ge", 0.505, 0.7586, 0.3697], ["Ge", 0.742, 0.4872, 0.369], ["Ge", 0.125, 0.125, 0.3245], ["Ge", 0.375, 0.375, 0.3245], ["Ge", 0.125, 0.625, 0.3245], ["Ge", 0.375, 0.875, 0.3245], ["Ge", 0.625, 0.125, 0.3245], ["Ge", 0.875, 0.375, 0.3245], ["Ge", 0.625, 0.625, 0.3245], ["Ge", 0.875, 0.875, 0.3245], ["Ge", 0.0041, 0.9959, 0.2799], ["Ge", 0.2459, 0.2541, 0.2799], ["Ge", 0.0041, 0.4959, 0.2799], ["Ge", 0.2459, 0.7541, 0.2799], ["Ge", 0.5041, 0.9959, 0.2799], ["Ge", 0.7459, 0.2541, 0.2799], ["Ge", 0.5041, 0.4959, 0.2799], ["Ge", 0.7459, 0.7541, 0.2799], ["Ge", 0.125, 0.375, 0.2322], ["Sn", 0.375, 0.125, 0.2322], ["Ge", 0.125, 0.875, 0.2322], ["Sn", 0.375, 0.625, 0.2322], ["Ge", 0.625, 0.375, 0.2322], ["Sn", 0.875, 0.125, 0.2322], ["Ge", 0.625, 0.875, 0.2322], ["Sn", 0.875, 0.625, 0.2322], ["Ge", 0.0041, 0.2541, 0.1846], ["Ge", 0.2459, 0.9959, 0.1846], ["Ge", 0.0041, 0.7541, 0.1846], ["Ge", 0.2459, 0.4959, 0.1846], ["Ge", 0.5041, 0.2541, 0.1846], ["Ge", 0.7459, 0.9959, 0.1846], ["Ge", 0.5041, 0.7541, 0.1846], ["Ge", 0.7459, 0.4959, 0.1846], ["Ge", 0.125, 0.125, 0.1399], ["Ge", 0.375, 0.375, 0.1399], ["Ge", 0.125, 0.625, 0.1399], ["Ge", 0.375, 0.875, 0.1399], ["Ge", 0.625, 0.125, 0.1399], ["Ge", 0.875, 0.375, 0.1399], ["Ge", 0.625, 0.625, 0.1399], ["Ge", 0.875, 0.875, 0.1399], ["Ge", 0.0004, 0.9995, 0.0906], ["Ge", 0.2438, 0.2536, 0.0944], ["Ge", 0.9878, 0.5084, 0.0972], ["Ge", 0.2471, 0.7566, 0.099], ["Ge", 0.4942, 0.0054, 0.0927], ["Ge", 0.7589, 0.2401, 0.0916], ["Ge", 0.5131, 0.487, 0.0965], ["Ge", 0.7385, 0.762, 0.0927], ["Ge", 0.1114, 0.3827, 0.0567], ["Sn", 0.3688, 0.1344, 0.0387], ["Ge", 0.1345, 0.8741, 0.0494], ["Sn", 0.3756, 0.62, 0.0567], ["Ge", 0.6356, 0.3663, 0.0483], ["Sn", 0.8741, 0.1129, 0.0303], ["Ge", 0.6089, 0.8805, 0.0446], ["Sn", 0.8613, 0.631, 0.0427], ["Ge", 0.0013, 0.2942, 0.9991], ["Ge", 0.2706, 0.9622, 0.9954], ["Ge", 0.034, 0.7327, 0.0059], ["Ge", 0.2187, 0.5188, 0.0145], ["Ge", 0.5256, 0.2529, 0.9958], ["Ge", 0.6884, 0.0057, 0.9846], ["Ge", 0.4799, 0.7479, 0.0041], ["Ge", 0.7592, 0.4708, 0.9961], ["O", 0.2336, 0.9758, 0.9404], ["Mg", 0.6007, 0.7585, 0.913], ["O", 0.2203, 0.67, 0.8189], ["Hf", 0.6172, 0.6802, 0.8018], ["Mg", 0.5233, 0.4464, 0.8318], ["O", 0.7868, 0.5327, 0.5455], ["O", 0.2044, 0.5523, 0.5679], ["Hf", 0.3675, 0.6374, 0.86], ["Hf", 0.8786, 0.889, 0.5389], ["O", 0.8502, 0.7929, 0.488], ["O", 0.3655, 0.0358, 0.6711], ["Hf", 0.8489, 0.5646, 0.7721], ["Mg", 0.9459, 0.0526, 0.8377], ["O", 0.8783, 0.5291, 0.6282], ["Hf", 0.2482, 0.3857, 0.9192], ["O", 0.0268, 0.9545, 0.5156], ["O", 0.9682, 0.7496, 0.5796], ["O", 0.7197, 0.1473, 0.8821], ["O", 0.4621, 0.4991, 0.5209], ["O", 0.3753, 0.6322, 0.6419], ["O", 0.103, 0.6345, 0.4876], ["O", 0.4414, 0.757, 0.8131], ["Hf", 0.9259, 0.1459, 0.6247], ["Hf", 0.7614, 0.7766, 0.7046], ["O", 0.5151, 0.1967, 0.5681], ["O", 0.7238, 0.3425, 0.7035], ["O", 0.5878, 0.576, 0.8712], ["Hf", 0.985, 0.8345, 0.6403], ["Mg", 0.2621, 0.1462, 0.541], ["Hf", 0.5184, 0.9354, 0.6948], ["O", 0.7513, 0.7307, 0.7671], ["Mg", 0.4321, 0.3899, 0.6548], ["O", 0.6797, 0.9231, 0.7277], ["O", 0.6337, 0.8256, 0.8528], ["O", 0.1929, 0.8259, 0.7583], ["Hf", 0.3554, 0.6951, 0.7598], ["O", 0.1215, 0.4186, 0.6456], ["O", 0.7659, 0.714, 0.9164], ["O", 0.0904, 0.0047, 0.81], ["Mg", 0.4334, 0.3348, 0.5481], ["O", 0.3091, 0.0273, 0.5809], ["O", 0.4593, 0.2987, 0.7607], ["O", 0.436, 0.7679, 0.8953], ["O", 0.0003, 0.8097, 0.9592], ["O", 0.9492, 0.5964, 0.9039], ["Mg", 0.6731, 0.2036, 0.6509], ["O", 0.2454, 0.1192, 0.7376], ["O", 0.7392, 0.2015, 0.7755], ["Hf", 0.1443, 0.1808, 0.7893], ["O", 0.035, 0.7785, 0.8569], ["Hf", 0.4017, 0.1848, 0.7115], ["O", 0.6424, 0.508, 0.7867], ["O", 0.9542, 0.98, 0.6064], ["O", 0.8411, 0.1629, 0.678], ["Hf", 0.6755, 0.0436, 0.7735], ["Mg", 0.4702, 0.895, 0.8505], ["O", 0.8861, 0.3908, 0.9787], ["Hf", 0.8658, 0.2693, 0.7325], ["Mg", 0.5756, 0.8147, 0.5342], ["O", 0.7303, 0.8002, 0.5636], ["Mg", 0.461, 0.0797, 0.6108], ["O", 0.011, 0.2114, 0.8306], ["O", 0.6078, 0.135, 0.9721], ["O", 0.5086, 0.0649, 0.741], ["Mg", 0.5244, 0.6448, 0.6735], ["Hf", 0.7139, 0.9811, 0.8703], ["O", 0.0826, 0.3227, 0.9528], ["O", 0.883, 0.9477, 0.887], ["O", 0.2282, 0.6641, 0.8999], ["O", 0.1258, 0.6186, 0.9875], ["O", 0.0047, 0.4338, 0.5255], ["O", 0.4675, 0.9163, 0.4992], ["Mg", 0.1191, 0.5195, 0.7659], ["Mg", 0.7342, 0.2736, 0.8393], ["O", 0.7651, 0.1407, 0.5973], ["O", 0.1498, 0.9052, 0.6663], ["Hf", 0.7666, 0.5553, 0.8866], ["O", 0.6966, 0.4896, 0.9457], ["O", 0.401, 0.5375, 0.8028], ["Hf", 0.1157, 0.3993, 0.5828], ["O", 0.8621, 0.3928, 0.7807], ["Mg", 0.3315, 0.4196, 0.7558], ["Mg", 0.4661, 0.1856, 0.8131], ["Mg", 0.9674, 0.4165, 0.9203], ["O", 0.5751, 0.9665, 0.5725], ["O", 0.5965, 0.0242, 0.6511], ["O", 0.3628, 0.8377, 0.9818], ["Hf", 0.7202, 0.4781, 0.6609], ["Hf", 0.1253, 0.2893, 0.693], ["Mg", 0.2442, 0.956, 0.7165], ["O", 0.1747, 0.3524, 0.7707], ["O", 0.8134, 0.7915, 0.6399], ["O", 0.537, 0.6636, 0.9631], ["Hf", 0.2496, 0.745, 0.6549], ["O", 0.8433, 0.3962, 0.8741], ["O", 0.3017, 0.3283, 0.6951], ["O", 0.2949, 0.1559, 0.8285], ["Mg", 0.1272, 0.7054, 0.5526], ["O", 0.5117, 0.3266, 0.9475], ["Hf", 0.16, 0.8543, 0.8212], ["Mg", 0.0582, 0.755, 0.7257], ["Mg", 0.2923, 0.8144, 0.9218], ["Mg", 0.3415, 0.8714, 0.5519], ["O", 0.7155, 0.3571, 0.6138], ["Hf", 0.7976, 0.6516, 0.5906], ["O", 0.603, 0.1257, 0.4813], ["O", 0.0115, 0.5367, 0.814], ["O", 0.6719, 0.9303, 0.936], ["O", 0.0255, 0.1907, 0.7397], ["O", 0.9954, 0.606, 0.7376], ["O", 0.6571, 0.6077, 0.6242], ["Mg", 0.5667, 0.2008, 0.9045], ["O", 0.9274, 0.8384, 0.7037], ["O", 0.2826, 0.9114, 0.8589], ["Mg", 0.6661, 0.8846, 0.6172], ["O", 0.1618, 0.1256, 0.4853], ["O", 0.6012, 0.7963, 0.6689], ["O", 0.344, 0.2575, 0.5011], ["O", 0.9599, 0.2944, 0.5902], ["O", 0.3616, 0.8185, 0.7034], ["Mg", 0.973, 0.3751, 0.8302], ["O", 0.2198, 0.2796, 0.5732], ["O", 0.5029, 0.235, 0.664], ["O", 0.7816, 0.5933, 0.7072], ["O", 0.2966, 0.4491, 0.9743], ["O", 0.461, 0.0594, 0.8925], ["Hf", 0.6538, 0.1055, 0.5499], ["O", 0.2602, 0.572, 0.734], ["O", 0.0865, 0.6892, 0.664], ["O", 0.6184, 0.6756, 0.4876], ["O", 0.5215, 0.6835, 0.7425], ["O", 0.2332, 0.7833, 0.5963], ["Mg", 0.5967, 0.399, 0.7403], ["Hf", 0.8186, 0.3757, 0.5645], ["O", 0.7823, 0.0139, 0.5208], ["Hf", 0.0906, 0.606, 0.8645], ["O", 0.229, 0.8006, 0.513], ["O", 0.5684, 0.0321, 0.8219], ["O", 0.2872, 0.2263, 0.9179], ["O", 0.4198, 0.4342, 0.5973], ["O", 0.5499, 0.4805, 0.6864], ["Hf", 0.3001, 0.0803, 0.8874], ["Hf", 0.9156, 0.7884, 0.9064], ["O", 0.7938, 0.6233, 0.8306], ["O", 0.097, 0.1619, 0.6503], ["O", 0.8002, 0.9954, 0.8131], ["O", 0.4487, 0.735, 0.56], ["Hf", 0.375, 0.5881, 0.5779], ["O", 0.3814, 0.4779, 0.8905], ["O", 0.9765, 0.3812, 0.703], ["Mg", 0.2132, 0.0389, 0.6325], ["Mg", 0.521, 0.4991, 0.9331], ["Mg", 0.0028, 0.5313, 0.673], ["O", 0.5618, 0.2923, 0.8484], ["O", 0.1136, 0.4353, 0.8817], ["O", 0.7411, 0.2755, 0.5191]]}, "definitions": "The barrier for holes is the channel's valence edge less the insulator's, and that for electrons is the insulator's conduction edge less the channel's. By our own rule, the glass's valence edge passes over one filled level for every 20 anions, which in oxides usually puts it 0.2 to 0.7 eV under the highest, and with nitrogen can put it further. Its conduction edge passes over up to as many empty levels that are spread over fewer than ten atoms.", "notes_on_the_results": {"caveats": ["The channel has next to no gap in this calculation, and any that the real one has would lower the barrier for electrons."]}, "run_times": ["r²SCAN and HSE06 on the channel's crystal in our DFT code (8 atoms): 55 s on 16 vCPUs (Intel Xeon).", "melt, quench and vibrations of the glass with PET-MAD, 6 runs (110 atoms): 1,648 to 2,528 s each on 4 vCPUs (AMD EPYC).", "r²SCAN relaxation of the glass in our DFT code, 6 runs (110 atoms): 123 to 495 s each on 16 vCPUs (AMD EPYC, Intel Xeon).", "levels of the glass in our DFT code, once with HSE06 and twice with dielectric-dependent PBE0, 6 runs (110 atoms): 381 to 506 s each on 16 vCPUs (AMD EPYC).", "melt and quench of the insulator on the channel with PET-MAD, 10 runs (244 atoms): 946 to 1,905 s each on 16 vCPUs (AMD EPYC, Intel Xeon).", "r²SCAN relaxation of the stack in our DFT code, 10 runs (244 atoms): 389 to 676 s each on 16 vCPUs (AMD EPYC, Intel Xeon)."]}